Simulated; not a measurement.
{"formula": "Co3Pt", "space_group": "P6_3/mmc", "property": "Bader charges", "method": {"name": "r²SCAN, with Bader's analysis of the density", "program": "our DFT code", "known_error": "In our tests on over 100 crystals, our DFT code's and VASP's mean charges of an element differed by 0.01 e in the median, and by about 0.3 e at most, in perchlorates, where our DFT code's match a calculation with all the electrons."}, "notes": ["A Bader charge is not an oxidation state: in a salt it's usually smaller, and in an alloy it also counts how the atoms share the space.", "Our own script averages the atoms' charges, and gives any maximum of the density on a bond between two like atoms of a non-metal or metalloid to those atoms.", "Electrons between the atoms, as in an electride, count as an atom's unless the density has a maximum there.", "The values leave out spin–orbit coupling.", "The remaining notes are on the crystal's structure and ground state.", "r²SCAN can give a metal moments that are too large, or that the real one lacks, and can choose the wrong order."], "structure": {"cell": {"a": 5.194, "c": 4.108}, "sites": [["Co", "6h", 0.8433, 0.6866, 0.25], ["Pt", "2c", "1/3", "2/3", 0.25]], "relaxed_in": "r²SCAN", "starting_structure": "a calculated one from the Materials Project"}, "values": {"mean_charges_e": {"Co": 0.3, "Pt": -0.91}, "mean_basin_volumes_Å3": {"Co": 10.1, "Pt": 17.6}}, "ground_state": {"method": "r²SCAN", "program": "our DFT code", "energy_above_hull_meV_per_atom": 0, "magnetic_order": "ferromagnetic"}, "run_times": {"this_property": ["Our DFT code, r²SCAN single point with Bader charges (8 atoms, 1,200 k-points, spin-polarised): 59 s on 4 vCPUs (AMD EPYC)."]}}